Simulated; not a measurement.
{"formula": "CaGeP2", "space_group": "C2/c", "property": "spin–orbit splittings at the band edges", "method": {"name": "r²SCAN with spin–orbit coupling", "program": "dft", "known_error": "In our tests on 11 semiconductors with no atom heavier than tellurium, r²SCAN's split-off energies were typically 5% under the measured ones (in Carrier and Wei, arXiv:cond-mat/0403409), while its gaps are usually too narrow, and its spin splittings have had only one test against measurement (Sakano et al., arXiv:1205.3005)."}, "notes": ["The bands, and so the gap, were made self-consistent with spin–orbit coupling, with no atom moved.", "The crystal has an inversion, which with time reversal keeps every level twofold, so no band's spins are split.", "Coordinates of k are in the reciprocal axes of the conventional cell.", "The remaining notes are on the crystal's structure and ground state.", "The gap in r²SCAN is typically 20 to 30% too narrow, by our tests."], "structure": {"cell": {"a": 10.515, "b": 10.273, "c": 13.557, "beta": 100.88}, "sites": [["Ca", "8f", 0.0074, 0.1672, 0.3886], ["Ca", "8f", 0.2036, 0.4598, 0.1255], ["Ge", "8f", 0.1019, 0.1858, 0.6522], ["Ge", "8f", 0.1411, 0.4385, 0.8458], ["P", "4e", 0, 0.4101, 0.25], ["P", "4e", 0, 0.9465, 0.25], ["P", "8f", 0.0143, 0.3445, 0.9501], ["P", "8f", 0.1818, 0.0351, 0.5504], ["P", "8f", 0.241, 0.197, 0.2424]], "relaxed_in": "r²SCAN", "starting_structure": "a calculated one from the Alexandria database"}, "values": {"r²SCAN_gap_without_the_coupling_eV": 1.14, "r²SCAN_gap_with_the_coupling_eV": 1.14, "valence_top_at": "Γ", "conduction_bottom_at": "near k = (0.04, 0, 0.17)", "valence_spin_splitting_meV": 0, "valence_spin_splitting_coefficient_α_eV_Å": 0, "conduction_spin_splitting_meV": 0, "conduction_spin_splitting_coefficient_α_eV_Å": 0}, "ground_state": {"method": "r²SCAN", "program": "dft", "energy_above_hull_meV_per_atom": 75, "magnetic_order": "none"}, "notes_on_the_results": {"notes": ["Without the coupling, neither edge is a threefold level that lies clear of the other bands, so no split-off energy is given."]}, "run_times": {"this_property": ["r²SCAN+SOC single point with band energies (32 atoms, 16 k-points, with a search for the band edges over many further k-points): 35 s on 16 vCPUs (Intel Xeon)."]}}